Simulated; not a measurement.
{"formula": "Ag5Zn2Ga4", "space_group": "C2/m", "property": "Bader charges", "method": {"name": "r²SCAN, with Bader's analysis of the density", "program": "our DFT code", "known_error": "In our tests on over 100 crystals, our DFT code's and VASP's mean charges of an element differed by 0.01 e in the median, and by about 0.3 e at most, in perchlorates, where our DFT code's match a calculation with all the electrons."}, "notes": ["Sites are numbered by element in the order of the structure's list, and are given only where an element's atoms differ by 0.05 e or more.", "A Bader charge is not an oxidation state: in a salt it's usually smaller, and in an alloy it also counts how the atoms share the space.", "Our own script averages the atoms' charges, and gives any maximum of the density on a bond between two like atoms of a non-metal or metalloid to those atoms.", "Electrons between the atoms, as in an electride, count as an atom's unless the density has a maximum there."], "structure": {"cell": {"a": 18.629, "b": 3.051, "c": 6.521, "beta": 94.21}, "sites": [["Ag", "2a", 0, 0, 0], ["Ag", "4i", 0.3175, 0, 0.5218], ["Ag", "4i", 0.3677, 0, 0.9715], ["Zn", "4i", 0.0855, 0, 0.6824], ["Ga", "4i", 0.2289, 0, 0.8273], ["Ga", "4i", 0.4569, 0, 0.6613]], "relaxed_in": "r²SCAN", "starting_structure": "a calculated one from the Alexandria database"}, "values": {"mean_charges_e": {"Ag": -0.18, "Zn": 0.2, "Ga": 0.12}, "charges_of_unlike_sites_e": {"Ag1": -0.21, "Ag2": -0.16, "Ag3": -0.18, "Ga1": 0.17, "Ga2": 0.07}, "mean_basin_volumes_Å3": {"Ag": 18.5, "Zn": 14.1, "Ga": 16.1}}, "ground_state": {"method": "r²SCAN", "program": "our DFT code", "energy_above_hull_meV_per_atom": 54, "magnetic_order": "none"}, "run_times": {"this_property": ["Our DFT code, r²SCAN single point with Bader charges (11 atoms, 480 k-points): 17 s on 16 vCPUs (AMD EPYC)."]}}